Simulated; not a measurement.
{"formula": "Eu2Mo3O12", "space_group": "C2/c", "property": "band gap", "method": {"name": "HSE06, without phonons or spin–orbit coupling", "program": "dft", "known_error": "We have no test on trivalent europium, whose empty 4f level may set the gap, and in our tests on three chalcogenides of divalent europium, whose gaps start from 4f levels, HSE06 was 1 to 1.5 eV narrower than the measured gap."}, "notes": ["HSE06 with spin–orbit coupling isn't set up here for magnets.", "Spin–orbit coupling, which is left out, splits a partly filled f shell, and may change this gap markedly.", "Coordinates of k are in the reciprocal axes of the conventional cell.", "The remaining notes are on the crystal's structure and ground state.", "r²SCAN puts Eu's filled 4f levels too high, which narrows the gap of a compound of divalent Eu or closes it, and its volume can be 5% too small. It also binds trivalent Eu too weakly, by about 0.6 eV for each Eu atom beyond its usual error, in our test against measurement.", "r²SCAN can choose the wrong magnetic order, or give one to a crystal that really has none."], "caution": "The crystal's structure or ground state is in some doubt; see the notes after the results.", "values": {"band_gap_eV": 3.13, "gap_type": "direct", "valence_top_at": "Γ", "conduction_bottom_at": "Γ", "least_direct_gap_eV": 3.13, "band_gap_with_spin_orbit_eV": null}, "structure": {"cell": {"a": 7.437, "b": 11.438, "c": 11.746, "beta": 108.61}, "sites": [["Eu", "8f", 0.1704, 0.1261, 0.0886], ["Mo", "4e", 0, 0.8762, 0.25], ["Mo", "8f", 0.1628, 0.3755, 0.5748], ["O", "8f", 0.0131, 0.0436, 0.8853], ["O", "8f", 0.0562, 0.291, 0.9545], ["O", "8f", 0.1243, 0.2032, 0.4013], ["O", "8f", 0.1471, 0.4741, 0.457], ["O", "8f", 0.2021, 0.45, 0.7119], ["O", "8f", 0.1993, 0.2136, 0.7807]], "relaxed_in": "r²SCAN", "starting_structure": "a measured one from the Crystallography Open Database"}, "ground_state": {"method": "r²SCAN", "program": "dft", "energy_above_hull_meV_per_atom": 0, "band_gap_eV": 0.57, "magnetic_order": "ferromagnetic", "kind_of_order_is_decided_in_this_method": false}, "notes_on_the_results": {"notes": ["Both edges belong to the majority spin.", "The conduction bands are as low at the zone-boundary point k = (0.5, 0.5, −0.5), to within 0.01 eV.", "The remaining notes are on the crystal's structure and ground state.", "Its Eu has a moment of about 6 μB, which marks it as trivalent, or nearly so. The real trivalent ion has no moment in its ground state, since its orbital moment, which is left out here, cancels its spin. r²SCAN also puts its one empty majority-spin 4f level at or just above the Fermi level, which closes any real gap or makes it far too narrow.", "The magnetic order is undecided, since the lowest states are too close to rank with confidence."]}, "run_times": {"this_property": ["HSE06 single point with band energies (34 atoms, 18 k-points, bands at 5 k-points, spin-polarised): 1.8 min on 16 vCPUs (AMD EPYC)."]}}